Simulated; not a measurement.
{"formula": "Ni2Si", "space_group": "Pnma", "property": "relaxed structure and ground state", "method": {"name": "optB88-vdW", "program": "VASP 6.6.1", "in_general": "The crystal is relaxed with density functional theory in VASP, a plane-wave PAW code, using optB88-vdW, a nonlocal van der Waals functional, with spin. DFT starts from a learned potential's guess (PET-MAD or PET-OMat) where that lies near the starting structure, and from the starting structure too where the guess goes far. A few collinear magnetic orders are tried wherever a moment survives, and the relaxation keeps the starting symmetry unless such an order lowers it. All this is at 0 K, for perfectly ordered crystals, without zero-point energy, spin–orbit coupling or a Hubbard U. VASP gives the energies, forces and stresses, and our own optimiser moves the atoms and the cell, with the stress corrected for the finite cutoff."}, "values": {"volume_Å3_per_atom": 11.12, "density_g_per_cm3": 7.24, "formation_energy_eV_per_atom": -0.468, "band_gap_eV": 0.0, "magnetic_order": "none"}, "structure": {"cell": {"a": 5.09, "b": 3.722, "c": 7.042}, "sites": [["Ni", "4c", 0.0387, 0.25, 0.2], ["Ni", "4c", 0.1667, 0.25, 0.5609], ["Si", "4c", 0.2189, 0.25, 0.8848]], "relaxed_in": "optB88-vdW", "starting_structure": "a measured one from the Crystallography Open Database", "before_relaxation": {"space_group": "Pnma", "cell": {"a": 4.99, "b": 3.72, "c": 7.06}, "sites": [["Ni", "4c", 0.042, 0.25, 0.203], ["Ni", "4c", 0.175, 0.25, 0.563], ["Si", "4c", 0.237, 0.25, 0.886]]}}, "measured": ["Measured at an unlisted temperature: a = 4.990 Å, b = 3.720 Å and c = 7.060 Å (Toman, Acta Crystallographica 5, 329, 1952; COD 2310985). The relaxed volume is 1.8% larger. In the measured cell, the relaxed fractional coordinates put every atom within 0.10 Å of its measured place."], "notes_on_the_results": {"notes": ["Relaxed Ni₂Si: space group Pnma, 12 atoms in the primitive cell, 11.12 Å³ per atom, 7.24 g/cm³", "Neighbours: Ni1 has 5 Si (2 at 2.35, 1 at 2.40 and 2 at 2.58 Å) and 8 Ni at 2.58 to 2.72 Å. Ni2 has 5 Si (1 at 2.30, 3 at 2.31 and 1 at 2.84 Å) and 8 Ni at 2.58 to 2.72 Å. Si has 10 Ni at 2.30 to 2.84 Å. The shortest Si–Si distance is 3.18 Å.", "Formation energy: −0.468 eV per atom, from ferromagnetic fcc Ni (space group Fm-3m) and Si (space group Fd-3m).", "Magnetism: no moments. No lower state came from starting with parallel spins.", "Band gap (optB88-vdW): none, so it is a metal. The density of states at the Fermi level, averaged over about 0.1 eV, is 0.48 per eV per atom."]}, "run_times": {"this_calculation": ["VASP, optB88-vdW single point, 5 runs (12 atoms): from 59 s (180 k-points, light settings) to 3.7 min (360 k-points) on 16 vCPUs, summing to 11 min.", "The learned potential PET-OMat, finite-difference Hessian to precondition DFT's relaxation, 2 runs (12 atoms): 11 to 12 s each on 4 vCPUs (AMD EPYC).", "VASP, optB88-vdW relaxation, 2 runs (12 atoms, 4 steps): 6.9 min (144 k-points) and 15 min (360 k-points) on 16 vCPUs (AMD EPYC).", "VASP, optB88-vdW single point with band energies (12 atoms, 336 k-points, bands at 170 k-points): 6.3 min on 16 vCPUs (Intel Xeon).", "Together these used 11 vCPU-hours."]}}